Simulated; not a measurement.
{"formula": "ZrTa2Al", "space_group": "P4mm", "property": "relaxed structure and formation energy", "method": {"name": "r²SCAN", "program": "dft", "known_error": "On alloys and other crystals with few anions or none in our tests, it missed measured formation enthalpies by 0.05 eV per atom and volumes by 1.5% on average. Its competing phases and elements may have used any of our builds. Put on one zero, their energies agreed within 0.13 meV per atom in nine of ten, but about one magnetic run in fifty ended in another state."}, "notes": ["A learned potential took the relaxation's first steps, and DFT finished it. No distortion of lower symmetry was looked for, except any that an order of spins or orbitals brings, so the crystal may be unstable against one.", "The values with spin–orbit coupling rest on a further run, with no atom moved. All the others leave it out.", "The hull is built from a list of measured and predicted phases of these elements, in the same method. Most of those were relaxed by a learned potential and then loosely by DFT, which in a few left the potential's cell as it was.", "In our tests the cohesive energies of 22 transition metals missed by 0.4 eV per atom on average, and a compound carries its elements' errors in proportion.", "The states at the Fermi level are averaged over about 0.1 eV.", "A label such as Ta1 counts that element's sites, in the structure's order.", "The formation energy is relative to ω-Zr (lower in r²SCAN than its usual form), bcc Ta and fcc Al.", "Our list of phases has no other structure of this formula, so none was compared."], "structure": {"cell": {"a": 3.419, "c": 6.389}, "sites": [["Zr", "1a", 0, 0, 0], ["Ta", "1a", 0, 0, 0.4956], ["Ta", "1b", 0.5, 0.5, 0.2685], ["Al", "1b", 0.5, 0.5, 0.7277]], "relaxed_in": "r²SCAN", "before_relaxation": {"source": "a calculated one from the Alexandria database", "space_group": "P4mm", "cell": {"a": 3.437, "c": 6.37}, "sites": [["Zr", "1a", 0, 0, 0], ["Ta", "1a", 0, 0, 0.4976], ["Ta", "1b", 0.5, 0.5, 0.2682], ["Al", "1b", 0.5, 0.5, 0.7309]]}}, "values": {"formation_energy_eV_per_atom": -0.183, "energy_above_hull_meV_per_atom": 104, "cohesive_energy_eV_per_atom": 6.48, "band_gap_eV": 0.0, "states_at_fermi_level_per_eV_per_atom": 0.7, "unenhanced_sommerfeld_coefficient_mJ_per_K2_per_mol_of_atoms": 1.66, "density_g_per_cm3": 10.68, "volume_Å3_per_atom": 18.67, "magnetic_order": "none", "formation_energy_with_spin_orbit_eV_per_atom": -0.183, "band_gap_with_spin_orbit_eV": 0.0, "states_at_fermi_level_with_spin_orbit_per_eV_per_atom": 0.72, "dimensions_of_bonding": 3, "is_polar": true, "nearest_neighbours_Å": {"Ta–Ta": 2.82, "Ta–Al": 2.84, "Zr–Ta": 2.96}, "neighbours": {"Zr": "6 Ta (4 at 2.96, 1 at 3.17 and 1 at 3.22 Å), 4 Al at 2.98 Å and 4 Zr at 3.42 Å", "Ta1": "8 Ta (4 at 2.82 and 4 at 3.42 Å), 4 Al at 2.84 Å and 2 Zr at 3.17 and 3.22 Å", "Ta2": "8 Ta (4 at 2.82 and 4 at 3.42 Å), 2 Al at 2.93 and 3.45 Å and 4 Zr at 2.96 Å", "Al": "6 Ta (4 at 2.84, 1 at 2.93 and 1 at 3.45 Å), 4 Zr at 2.98 Å and 4 Al at 3.42 Å"}, "lowest_mixture_of_other_formulas": [{"formula": "Ta7Al", "space_group": "F4_132", "share_of_atoms": 0.5, "formation_energy_eV_per_atom": -0.124, "structure_is_from": "our own calculations"}, {"formula": "Zr4Al3", "space_group": "P6/mmm", "share_of_atoms": 0.438, "formation_energy_eV_per_atom": -0.512, "structure_is_from": "the Materials Project"}, {"formula": "Ta", "space_group": "P-42_1m", "share_of_atoms": 0.062, "formation_energy_eV_per_atom": -0.01, "lies_below_the_elements_reference": true, "structure_is_from": "the Materials Project"}], "energy_above_that_mixture_meV_per_atom": 104}, "notes_on_the_results": {"notes": ["No lower state came from starting with parallel or opposed spins."]}, "run_times": {"relaxation_and_ground_state": ["The learned potential PET-MAD, first guess at the structure, which DFT may not use (4 atoms): 18 s on 4 vCPUs (AMD EPYC).", "r²SCAN single point, 10 runs: from 9 s (4 atoms, 400 k-points, light settings) to 30 s (8 atoms, 200 k-points, spin-polarised, light settings) on 4 vCPUs (Intel Xeon), summing to 2.8 min.", "r²SCAN single point (8 atoms, 250 k-points, spin-polarised, light settings): 26 s on 16 vCPUs (Intel Xeon).", "r²SCAN relaxation (4 atoms, 486 k-points, 5 steps): 14 s on 4 vCPUs (Intel Xeon).", "r²SCAN relaxation (4 atoms, 2,744 k-points, 6 steps): 17 s on 16 vCPUs (Intel Xeon).", "r²SCAN single point with band energies (4 atoms, 576 k-points, bands at 270 k-points): 25 s on 4 vCPUs (Intel Xeon).", "r²SCAN single point with density of states (4 atoms, 1,728 k-points): 28 s on 4 vCPUs (Intel Xeon).", "r²SCAN+SOC single point with density of states (4 atoms, 1,728 k-points): 27 s on 16 vCPUs (Intel Xeon).", "Together these used 36 vCPU-minutes."]}}